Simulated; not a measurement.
{"formula": "KY3F10", "space_group": "Fm-3m", "property": "band gap under pressure", "method": {"name": "r²SCAN, from cells of slightly less and more volume with the shape and atoms relaxed, at 0 K", "program": "dft", "known_error": "In our tests of r²SCAN on nine mostly stiff crystals without moments, the gap's dE/d ln V was on average 1.0 eV from the measured one and its dE/dP 7 meV per GPa, though a soft crystal's error per GPa can be many times that."}, "notes": ["The remaining notes are on the crystal's structure and ground state.", "The gap of a halide in r²SCAN is typically 25 to 35% too narrow, by our tests."], "caution": "Some of these results are doubtful; see the notes after them.", "values": {"gap_slope_with_pressure_meV_per_GPa": null, "gap_slope_with_log_volume_eV": null, "least_direct_gap_slope_with_log_volume_eV": null, "hydrostatic_bulk_modulus_GPa": 94.2}, "structure": {"cell": {"a": 11.54}, "sites": [["K", "8c", 0.25, 0.25, 0.25], ["Y", "24e", 0.2599, 0, 0], ["F", "32f", 0.3879, 0.3879, 0.3879], ["F", "48h", 0, 0.1659, 0.1659]], "relaxed_in": "r²SCAN", "starting_structure": "a measured one from the Crystallography Open Database"}, "ground_state": {"method": "r²SCAN", "program": "dft", "energy_above_hull_meV_per_atom": 0, "band_gap_eV": 7.64, "magnetic_order": "none"}, "notes_on_the_results": {"notes": ["With 2% less and more volume (steps of 0.02 in ln V), and the shape and atoms relaxed, the pressure changes by +1.96 and −1.81 GPa, which is a bulk modulus of 94.2 GPa.", "The r²SCAN gap changes by −11 meV when squeezed and by +3 meV when stretched. Those make no single slope. The squeezed side alone gives a dE/d ln V of 0.57 eV and the stretched side 0.15, and neither counts as a result.", "The least direct gap changes by −11 meV when squeezed and by +3 meV when stretched. Those make no single slope. The squeezed side alone gives a dE/d ln V of 0.57 eV and the stretched side 0.15, and neither counts as a result."]}, "run_times": {"this_property": ["r²SCAN relaxation in a fixed cell, 3 runs (28 atoms, 5×5×5 k-mesh): from 9 s (1 step) to 18 s (4 steps) on 16 vCPUs (AMD EPYC), summing to 42 s.", "r²SCAN single point with band energies, 3 runs (28 atoms, 3×3×3 k-mesh, bands at 8 k-points): 10 to 16 s each on 4 vCPUs (AMD EPYC), summing to 42 s.", "Together these used 14 vCPU-minutes."]}}